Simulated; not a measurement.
{"formula": "(N2H5)(BF4)", "space_group": "C2/c", "property": "relaxed structure and formation energy", "method": {"name": "r²SCAN+rVV10", "program": "dft", "known_error": "On molecular and organic crystals with hydrogen in our tests, none with a Hubbard U, it put 14 formation energies 0.1 eV per atom below their measured enthalpies, and made volumes 5% too small, on average. Its competing phases and elements may have used any of our builds. Put on one zero, their energies agreed within 0.13 meV per atom in nine of ten, but about one magnetic run in fifty ended in another state."}, "notes": ["The hull is built from a list of measured and predicted phases of these elements, in the same method. Most of those were relaxed by a learned potential and then loosely by DFT, which in a few left the potential's cell as it was.", "The formation energy leaves out zero-point energy, which matters with so much hydrogen, and in our tests those of compounds rich in N–H bonds lay 0.06 to 0.19 eV per atom below their measured enthalpies.", "The cohesive energy is relative to free atoms, and not to free molecules.", "A label such as N1 counts that element's sites, in the structure's order.", "Our list of phases has no other structure of this formula, so none was compared.", "In a crystal of molecules, the gap in r²SCAN+rVV10 was typically 35 to 45% narrower than by G₀W₀ in our tests."], "values": {"formation_energy_eV_per_atom": -1.527, "energy_above_hull_meV_per_atom": 115, "cohesive_energy_eV_per_atom": 4.12, "band_gap_eV": 6.97, "gap_is_direct": false, "least_direct_gap_eV": 7.01, "density_g_per_cm3": 2.07, "volume_Å3_per_atom": 8.02, "magnetic_order": "none", "dimensions_of_bonding": 0, "is_polar": false, "nearest_neighbours_Å": {"N–H": 1.02, "B–F": 1.4}, "neighbours": {"B": "4 F (2 at 1.40 and 2 at 1.41 Å)", "N1": "3 H (1 at 1.02, 1 at 1.03 and 1 at 1.05 Å) and 1 N at 1.44 Å", "N2": "2 H at 1.02 Å (107° apart) and 1 N at 1.44 Å", "H1 and H4": "1 N at 1.02 to 1.03 Å, facing 1 F at 2.01 to 2.11 Å (N–H···F 144 to 151°)", "H2": "1 N at 1.02 Å, facing 1 F at 1.91 Å (N–H···F 169°)", "H3": "1 N at 1.02 Å, facing 1 F at 2.25 Å (N–H···F 123°)", "H5": "1 N at 1.05 Å, facing 1 N at 1.81 Å (N–H···N 173°)", "F1, F2, F3 and F4": "1 B at 1.40 to 1.41 Å"}, "lowest_mixture_of_other_formulas": [{"formula": "NH4BF4", "space_group": "Pnma", "share_of_atoms": 0.556, "formation_energy_eV_per_atom": -1.911, "structure_is_from": "the Materials Project"}, {"formula": "BNH3F3", "space_group": "Pbca", "share_of_atoms": 0.222, "formation_energy_eV_per_atom": -1.88, "structure_is_from": "the Materials Project"}, {"formula": "NH4F", "space_group": "P-43m", "share_of_atoms": 0.167, "formation_energy_eV_per_atom": -0.962, "structure_is_from": "our own calculations"}, {"formula": "N2", "space_group": "P4_2/mnm", "share_of_atoms": 0.056, "formation_energy_eV_per_atom": -0.047, "structure_is_from": "the Materials Project"}], "energy_above_that_mixture_meV_per_atom": 115}, "measured": ["Measured at an unlisted temperature: a = 14.006 Å, b = 5.316 Å, c = 12.387 Å and β = 112.87° (Acta Crystallographica B 26, 1928, 1970; COD 2106780). The relaxed volume is 9.4% smaller. In the measured cell, the relaxed fractional coordinates put the farthest atom 0.37 Å from its measured place. One B atom's 4 nearest F in the measured crystal lie at a mean of 1.35 Å, and in the relaxed one the same atoms lie at a mean of 1.40 Å. Either the calculation or the measurement may be at fault, since published coordinates are often much less sure than the cell.", "Measured: volume 8.85 Å³/atom (diffraction).", "Measured: volume 8.66 Å³/atom (200 K, diffraction)."], "structure": {"cell": {"a": 13.418, "b": 5.334, "c": 11.617, "beta": 112.23}, "sites": [["B", "8f", 0.1107, 0.0666, 0.4163], ["N", "8f", 0.1633, 0.3891, 0.1408], ["N", "8f", 0.1551, 0.4146, 0.7216], ["H", "8f", 0.0924, 0.2928, 0.1], ["H", "8f", 0.0922, 0.3029, 0.6708], ["H", "8f", 0.1341, 0.5009, 0.7873], ["H", "8f", 0.1834, 0.4673, 0.0721], ["H", "8f", 0.2259, 0.2663, 0.1925], ["F", "8f", 0.0407, 0.1313, 0.9103], ["F", "8f", 0.0654, 0.2957, 0.4325], ["F", "8f", 0.1304, 0.079, 0.3068], ["F", "8f", 0.2078, 0.0238, 0.5176]], "relaxed_in": "r²SCAN+rVV10", "before_relaxation": {"source": "a measured one from the Crystallography Open Database", "space_group": "C2/c", "cell": {"a": 14.006, "b": 5.316, "c": 12.387, "beta": 112.87}, "sites": [["B", "8f", 0.1072, 0.0721, 0.424], ["N", "8f", 0.1554, 0.3915, 0.1518], ["N", "8f", 0.1581, 0.4099, 0.7302], ["H", "8f", 0.0861, 0.306, 0.1256], ["H", "8f", 0.1056, 0.276, 0.6919], ["H", "8f", 0.149, 0.4711, 0.8022], ["H", "8f", 0.1676, 0.4517, 0.0814], ["H", "8f", 0.2115, 0.27, 0.1975], ["F", "8f", 0.0346, 0.1075, 0.8997], ["F", "8f", 0.0654, 0.3029, 0.4246], ["F", "8f", 0.1465, 0.0763, 0.337], ["F", "8f", 0.1864, 0.0246, 0.5237]]}}, "notes_on_the_results": {"notes": ["DFT reaches this structure both by itself and after a learned potential has taken the relaxation's first steps. No distortion of lower symmetry was looked for, except any that an order of spins or orbitals brings, so the crystal may be unstable against one.", "Its volume ends 9% smaller and its cell's c ends 6% shorter than in the measured structure from which it began. The calculation leaves out thermal and zero-point expansion.", "The strongest bonds, judged by their lengths, form separate N₂H₅ and BF₄ groups, and the shortest contact between those is N–H at 1.81 Å. That joins two of one kind of part, and not parts of different kinds. Between atoms other than H it is N–F at 2.70 Å.", "The formation energy is relative to α-rhombohedral B, N₂ molecules, H₂ molecules and F₂ molecules.", "The NH₄F in the mixture lies 11 meV per atom below a measured form, which is in space group P6_3mc (COD 2107259).", "The relaxed crystal is itself among the listed phases, one from the Materials Project, and the Materials Project or the COD lists a sample in its space group.", "No moments survive from a start with parallel spins.", "The band gap is indirect, from the zone-boundary point k = (1, 0, 0) to Γ. The least direct gap lies at Γ. Here k is in the reciprocal axes of the conventional cell."]}, "run_times": {"relaxation_and_ground_state": ["The learned potential PET-MAD, first guess at the structure, which DFT may not use (48 atoms): 41 s on 4 vCPUs (AMD EPYC).", "r²SCAN+rVV10 single point, 2 runs (48 atoms, spin-polarised): 17 s (30 k-points) and 18 s (25 k-points) on 16 vCPUs (Intel Xeon).", "r²SCAN+rVV10 relaxation, 4 runs (48 atoms): from 17 s (25 k-points, 5 steps) to 31 s (30 k-points, 9 steps) on 16 vCPUs (Intel Xeon), summing to 93 s.", "r²SCAN+rVV10 single point with band energies, 2 runs (48 atoms, 30 k-points): 11 s (bands at 10 k-points) and 22 s (bands at 64 k-points) on 16 vCPUs (Intel Xeon).", "Together these used 46 vCPU-minutes."]}}